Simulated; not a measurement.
{"formula": "SrTa2N4", "space_group": "Cmcm", "property": "elastic stiffness", "method": {"name": "r²SCAN, from the stresses under small strains with the atoms relaxed, at 0 K", "program": "dft", "known_error": "In our tests of r²SCAN on semiconductors and insulators without moments, the bulk modulus was typically 6% from the measured one (167 crystals), and the shear modulus 4%, mostly too high (57)."}, "notes": ["The values leave out spin–orbit coupling."], "caution": "Some of these results are doubtful; see the notes after them.", "values": {"bulk_modulus_GPa": null, "shear_modulus_GPa": null, "young_modulus_GPa": null, "poisson_ratio": null, "elastically_stable": null, "elastic_constants_GPa": null, "density_g_per_cm3": 9.57}, "structure": {"cell": {"a": 3.131, "b": 10.521, "c": 10.651}, "sites": [["Sr", "4c", 0, 0.1102, 0.25], ["Ta", "8f", 0, 0.3648, 0.074], ["N", "4a", 0, 0, 0], ["N", "4c", 0, 0.4245, 0.25], ["N", "8f", 0, 0.2547, 0.6038]], "relaxed_in": "r²SCAN", "starting_structure": "a calculated one from the Alexandria database"}, "ground_state": {"method": "r²SCAN", "program": "dft", "energy_above_hull_meV_per_atom": 3, "magnetic_order": "none"}, "notes_on_the_results": {"notes": ["A strain of about 1% moves atoms by up to 0.18 Å, too far for the stresses to be taken as linear in it, so there are no reliable elastic constants. The crystal is very soft along that motion, or unstable. Atoms of the site Ta move furthest, one of them roughly along a, under the strain ε₃ = +1%, ε₆ = −1.5% (x along a and y in the plane of a and b).", "A linear fit to the stresses all the same gives, in GPa, C₁₁ = 481, C₁₂ = 84.8, C₁₃ = 90.0, C₂₂ = 340, C₂₃ = 155, C₃₃ = 350, C₄₄ = 138, C₅₅ = 1.6, C₆₆ = −150 (atoms relaxed under strains of about 1%, x along a and y in the plane of a and b). By those the crystal would be mechanically unstable. These numbers may be far off, and don't count as results.", "The remaining notes are on the crystal's structure and ground state.", "At its size, the gap in r²SCAN is typically 20 to 40% too narrow, by our tests, and can be under half the real one."]}, "run_times": {"this_property": ["r²SCAN relaxation in a fixed cell for the elastic constants, 6 runs (14 atoms, 324 k-points): from 21 s (5 steps) to 38 s (8 steps) on 16 vCPUs (AMD EPYC), summing to 3.1 min."]}}